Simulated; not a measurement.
{"formula": "Sc5SiSe5", "space_group": "C2/m", "property": "plasma frequency and Fermi velocity", "method": {"name": "r²SCAN", "program": "The DFT code and BoltzTraP2 26.3.1", "known_error": "In our tests on 28 metals, its plasma frequencies missed the measured ones by 13% in the median and were mostly too high, most of all in the magnets Fe and FeSn, at 1.7 and 2.6 times the measured."}, "notes": ["BoltzTraP2 interpolated the bands from 262 irreducible k-points. The sums over the Fermi surface are at 300 K, without spin–orbit coupling. The plasma frequency is Drude's, unscreened. All electrons are taken to have one mean free path λ, which isn't calculated. Correlations that make electrons heavier are left out."], "structure": {"cell": {"a": 12.207, "b": 5.439, "c": 7.687, "beta": 108.45}, "sites": [["Sc", "2a", 0, 0, 0], ["Sc", "4i", 0.339, 0, 0.671], ["Sc", "4i", 0.3413, 0, 0.1699], ["Si", "2b", 0, 0.5, 0], ["Se", "2d", 0, 0.5, 0.5], ["Se", "4i", 0.1703, 0, 0.334], ["Se", "4i", 0.1697, 0, 0.8362]], "relaxed_in": "r²SCAN", "starting_structure": "a calculated one from the Alexandria database"}, "values": {"plasma_frequency_eV": 2.72, "rms_fermi_velocity_1e5_m_per_s": 5.23, "resistivity_times_mean_free_path_1e-16_ohm_m2": 35.7, "lowest_plasma_frequency_eV": 2.44, "highest_plasma_frequency_eV": 3.12, "resistivity_times_mean_free_path_along_best_axis_1e-16_ohm_m2": 28.0, "resistivity_times_mean_free_path_along_worst_axis_1e-16_ohm_m2": 42.1}, "ground_state": {"method": "r²SCAN", "program": "dft", "energy_above_hull_meV_per_atom": 1, "magnetic_order": "none"}, "notes_on_the_results": {"notes": ["The plasma frequency is 3.12 eV along b, 2.55 at 32° from c and 2.44 at 32° from the normal to the bc plane, with a root mean square of 2.72.", "The resistivity times λ is 28.0 × 10⁻¹⁶ Ω m² along b, 40.6 at 5° from a and 42.1 at 5° from the normal to the ab plane, with a harmonic mean of 35.7."]}, "run_times": {"this_property": ["r²SCAN single point with band energies, 3 runs (11 atoms, 200 k-points): from 10 s (bands at 86 k-points) to 19 s (bands at 320 k-points) on 16 vCPUs (AMD EPYC), summing to 44 s.", "BoltzTraP2, band interpolation and Boltzmann transport, 2 runs (11 atoms, 3 bands): 2 s (262 irreducible k-points) and 3 s (86 irreducible k-points) on 4 vCPUs (AMD EPYC).", "Together these used 12 vCPU-minutes."]}}